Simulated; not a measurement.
{"formula": "Ca2SbF", "space_group": "Cmce", "property": "surface energy and band edges", "of": {"face": "(0 0 1)", "termination": "Sb, with Ca at 0.44 Å beneath it as cut"}, "method": {"name": "r²SCAN+rVV10 on a slab, with HSE06 for the band edges that are marked so", "program": "dft", "known_error": "In our tests on ten faces, ionisation energies were on average 0.4 eV off in HSE06 and 0.8 in r²SCAN, and up to 1.1 and 1.7 too low (MgO), and seven faces' affinities 0.3 and 0.4 eV off on average, and up to 0.9 and 1.2; the surface energy is untested."}, "notes": ["The band edges are the crystal's own, and leave out the face's states in the gap.", "The cut breaks 13.3 Ca–Sb (3.20 to 3.28 Å) and 4.4 Ca–F (2.33 Å) bonds per nm², for the two new faces together.", "The slab is bare and stoichiometric. A learned potential (PET-OMat) chose its cut and starting positions, from which r²SCAN+rVV10 relaxed it, with its middle held. A reconstruction may have been missed.", "The values leave out spin–orbit coupling.", "The remaining notes are on the crystal's structure and ground state.", "The gap in r²SCAN+rVV10 is typically 20 to 30% too narrow, by our tests."], "structure": {"cell": {"a": 6.708, "b": 13.406, "c": 8.82}, "sites": [["Ca", "8e", 0.25, 0.1541, 0.25], ["Ca", "8f", 0, 0.1148, 0.6081], ["Sb", "8f", 0, 0.1668, 0.9416], ["F", "8f", 0, 0.0569, 0.3593]], "relaxed_in": "r²SCAN+rVV10", "starting_structure": "a calculated one from the Alexandria database", "slab": {"atoms": 48, "thickness_A": 26.5, "surface_cell": {"a": 6.71, "b": 7.5, "gamma": 63.4}}}, "values": {"surface_energy_J_per_m2": 0.89, "ionisation_energy_eV": 4.14, "electron_affinity_eV": 2.92, "ionisation_energy_hse06_eV": 4.2, "electron_affinity_hse06_eV": 2.59, "gap_at_face_eV": 0.68, "empty_surface_states_below_conduction_bottom_eV": 0.53, "tensile_surface_stress_averaged_over_directions_N_per_m": 0.9, "outer_atoms_move_out_from_slab_middle_A": {"Sb": -0.03}}, "ground_state": {"method": "r²SCAN+rVV10", "program": "dft", "energy_above_hull_meV_per_atom": 83, "magnetic_order": "none"}, "notes_on_the_results": {"notes": ["Another cut of this face gives 0.97 J/m²."]}, "run_times": {"this_property": ["The learned potential PET-OMat, first guess at the structure, which DFT may not use (16 atoms): 9 s on 4 vCPUs (AMD EPYC).", "The learned potential PET-OMat, screening and relaxations of candidate slabs, 3 runs (at most 128 atoms): from 44 s (1 face) to 4.7 min (14 faces) on 16 vCPUs, summing to 6.8 min.", "r²SCAN+rVV10 relaxation in a fixed cell, 10 runs (cell with vacuum): from 14 s (32 atoms, 6 k-points, 5 steps) to 39 s (48 atoms, 6 k-points, 5 steps) on 16 vCPUs (AMD EPYC), summing to 4.2 min.", "r²SCAN+rVV10 single point, 14 runs: from 7 s (16 atoms, 100 k-points) to 52 s (32 atoms, 9 k-points, cell with vacuum) on 16 vCPUs, summing to 4.5 min.", "r²SCAN+rVV10 single point, 5 runs: from 11 s (16 atoms, 45 k-points) to 64 s (16 atoms, 80 k-points) on 4 vCPUs, summing to 3.5 min.", "r²SCAN+rVV10 single point with band energies, 5 runs (48 atoms, cell with vacuum): from 34 s (25 k-points, bands at 13 k-points) to 62 s (20 k-points, bands at 20 k-points) on 16 vCPUs (AMD EPYC), summing to 3.8 min.", "r²SCAN+rVV10 single point with band energies, 2 runs (16 atoms, bands at 1 k-point): 6 s (3×3×3 k-mesh) and 8 s (45 k-points) on 4 vCPUs (AMD EPYC).", "HSE06 single point with band energies (16 atoms, 45 k-points, bands at 2 k-points): 18 s on 16 vCPUs (AMD EPYC).", "HSE06 single point, 5 runs (32 atoms, cell with vacuum): from 31 s to 1.7 min (both of those: 4 k-points) on 16 vCPUs, summing to 4.5 min.", "Together these used 6.7 vCPU-hours.", "These runs were for 5 cuts of its faces together."]}}